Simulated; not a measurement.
{"formula": "Cs2P3Se6", "space_group": "P2_1/c", "property": "spin–orbit splittings at the band edges", "method": {"name": "r²SCAN with spin–orbit coupling", "program": "dft", "known_error": "In our tests on 11 semiconductors with no atom heavier than tellurium, r²SCAN's split-off energies were typically 5% under the measured ones (in Carrier and Wei, arXiv:cond-mat/0403409), while its gaps are usually too narrow, and its spin splittings have had only one test against measurement (Sakano et al., arXiv:1205.3005)."}, "notes": ["The bands, and so the gap, were made self-consistent with spin–orbit coupling, with no atom moved.", "The crystal has an inversion, which with time reversal keeps every level twofold, so no band's spins are split.", "Coordinates of k are in the reciprocal axes of the conventional cell.", "The remaining notes are on the crystal's structure and ground state.", "The gap in r²SCAN+rVV10 is typically 20 to 30% too narrow, by our tests."], "structure": {"cell": {"a": 10.903, "b": 10.611, "c": 15.117, "beta": 126.82}, "sites": [["Cs", "4e", 0.1538, 0.5016, 0.1781], ["Cs", "4e", 0.2567, 0.5005, 0.7461], ["P", "4e", 0.1355, 0.701, 0.4419], ["P", "4e", 0.3527, 0.6815, 0.0572], ["P", "4e", 0.4953, 0.5492, 0.5631], ["Se", "4e", 0.0022, 0.2126, 1.0006], ["Se", "4e", 0.0257, 0.7482, 0.2724], ["Se", "4e", 0.2419, 0.5003, 0.4821], ["Se", "4e", 0.2973, 0.0114, 0.5097], ["Se", "4e", 0.4621, 0.7354, 0.2249], ["Se", "4e", 0.4863, 0.7444, 0.4948]], "relaxed_in": "r²SCAN+rVV10", "starting_structure": "a measured one from the Crystallography Open Database"}, "values": {"r²SCAN_gap_without_the_coupling_eV": 1.64, "r²SCAN_gap_with_the_coupling_eV": 1.62, "valence_top_at": "near k = (0.17, 0, 0)", "conduction_bottom_at": "near k = (0.5, 0.46, 0)", "valence_spin_splitting_meV": 0, "valence_spin_splitting_coefficient_α_eV_Å": 0, "conduction_spin_splitting_meV": 0, "conduction_spin_splitting_coefficient_α_eV_Å": 0}, "ground_state": {"method": "r²SCAN+rVV10", "program": "dft", "energy_above_hull_meV_per_atom": 0, "magnetic_order": "none"}, "notes_on_the_results": {"notes": ["Without the coupling, neither edge is a threefold level that lies clear of the other bands, so no split-off energy is given."]}, "run_times": {"this_property": ["r²SCAN single point, 2 runs (44 atoms): 15 s (8 k-points) and 47 s (36 k-points) on 16 vCPUs (Intel Xeon).", "r²SCAN single point with band energies, 2 runs (44 atoms, 8 k-points): 51 s (bands at 32 k-points) and 55 s (bands at 21 k-points) on 16 vCPUs (Intel Xeon).", "r²SCAN+SOC single point with band energies (44 atoms, 8 k-points, with a search for the band edges over many further k-points): 3.6 min on 16 vCPUs (Intel Xeon).", "Together these used 1.7 vCPU-hours."]}}